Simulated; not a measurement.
{"series": "Loss of a proton from Ti(IV) with n × oxalate, at a net charge of 0", "what_changes": "the number of ligands, n", "about": "These values are gathered from the members' own records, and the series may have further members that aren't given here. A pair of members is compared in the methods that have both. The methods disagree on it if two put it in opposite orders, each by more than any stated margin, and it's otherwise too close to tell if one is within that margin. Signs are counted likewise. A percentage is null where the mean size is within the margin. Agreement between methods doesn't show that they're right.", "quantities": [{"quantity": "pKa, with 12 outer waters", "methods_and_checks": ["Single points in def2-TZVPD and SMD water, with any CCSD(T) in a local approximation (DLPNO) and near its basis limit, on B3LYP-D4's structures and vibrations of the lowest forms that a learned potential proposed, at 25 °C. Any CCSD(T) has ωB97M-V's outer waters. All methods share their arrangements, which scatter by about 6 kJ/mol a solute, so small differences between members may be chance. Against 183 pKa values of complexes and oxoacids that were measured, or follow from measured constants, ωB97M-V's values with 12 outer waters were 1.6 powers of ten off on average (26% of their mean size), with a mean error of −0.3. The other methods' average misses were: PBE0-D3(BJ) 2.2, r²SCAN-D4 2.6, CCSD(T) 2.1 (on 81). Between like-charged cases that differ only in the ion or the ligand, the 1548 changes were off by 55% of their measured mean size, and 90% of the 1221 of a power of ten or more had the right sign. Within one oxidation state, the 563 changes were off by 80% of their measured mean size, and 85% of the 362 of a power of ten or more had the right sign. The check of ωB97M-V, whose marks were 2 powers of ten, 50% and 85%, was missed. ", "The local approximation can err more for a metal's oxo ions than for other species. On seven such reactions it was within 0.04 eV of canonical CCSD(T) for four, and off by 1.0, 2.2 and 2.3 powers of ten for the rest, the last being for HMnO₄'s pKa with no outer waters, which it puts at −2.0 against the canonical −4.3 (about 50% off)."], "members": [{"member": "n = 1", "note": "[Ti(C₂O₄)(OH)₂(H₂O)₂] ⇌ [Ti(C₂O₄)(OH)₃(H₂O)]⁻ + H⁺.", "ωB97M-V": 2.9, "PBE0-D3(BJ)": 3.0, "r²SCAN-D4": 2.5, "CCSD(T)": 4.6}, {"member": "n = 2", "note": "[Ti(C₂O₄)₂(H₂O)₃] ⇌ [Ti(C₂O₄)₂(OH)(H₂O)]⁻ + H₂O + H⁺.", "ωB97M-V": -4.6, "PBE0-D3(BJ)": -6.2, "r²SCAN-D4": -3.9, "CCSD(T)": -2.7}], "agreement": {"margin": 0.5, "all methods": {"on_each_member's_sign": {"agree": 2, "disagree": 0}, "on_each_pair's_order": {"agree": 1, "disagree": 0}}, "PBE0-D3(BJ) against ωB97M-V": {"on_each_member's_sign": {"agree": 2, "disagree": 0}, "on_each_pair's_order": {"agree": 1, "disagree": 0}, "mean_difference": -0.75, "mean_absolute_difference_as_percent_of_the_mean_size": 22.7, "mean_absolute_difference_in_changes_between_members_as_percent_of_their_mean_size": 22.7}, "r²SCAN-D4 against ωB97M-V": {"on_each_member's_sign": {"agree": 2, "disagree": 0}, "on_each_pair's_order": {"agree": 1, "disagree": 0}, "mean_difference": 0.15, "mean_absolute_difference_as_percent_of_the_mean_size": 14.7, "mean_absolute_difference_in_changes_between_members_as_percent_of_their_mean_size": 14.7}, "CCSD(T) against ωB97M-V": {"on_each_member's_sign": {"agree": 2, "disagree": 0}, "on_each_pair's_order": {"agree": 1, "disagree": 0}, "mean_difference": 1.8, "mean_absolute_difference_as_percent_of_the_mean_size": 48.0, "mean_absolute_difference_in_changes_between_members_as_percent_of_their_mean_size": 2.7}}}, {"quantity": "pKa, with no outer waters", "methods_and_checks": ["Single points in def2-TZVPD and SMD water, with any CCSD(T) in a local approximation (DLPNO) and near its basis limit, on B3LYP-D4's structures and vibrations of the lowest forms that a learned potential proposed, at 25 °C. Each species' form was chosen by ωB97M-V, allowing for outer waters, and so needn't be its lowest without them, or in another method. Against 184 pKa values of complexes and oxoacids that were measured, or follow from measured constants, ωB97M-V's values with no outer waters were 3.7 powers of ten off on average (61% of their mean size), with a mean error of −1.6. The other methods' average misses were: PBE0-D3(BJ) 3.7, r²SCAN-D4 3.6, LC-ωPBE-D3(BJ) 3.8, CCSD(T) 4.3 (on 98). Between like-charged cases that differ only in the ion or the ligand, the 1583 changes were off by 91% of their measured mean size, and 87% of the 1256 of a power of ten or more had the right sign. Within one oxidation state, the 564 changes were off by 118% of their measured mean size, and 85% of the 363 of a power of ten or more had the right sign. The check of ωB97M-V, whose marks were 2 powers of ten, 50% and 85%, was missed. ", "The local approximation can err more for a metal's oxo ions than for other species. On seven such reactions it was within 0.04 eV of canonical CCSD(T) for four, and off by 1.0, 2.2 and 2.3 powers of ten for the rest, the last being for HMnO₄'s pKa with no outer waters, which it puts at −2.0 against the canonical −4.3 (about 50% off)."], "members": [{"member": "n = 1", "note": "[Ti(C₂O₄)(OH)₂(H₂O)₂] ⇌ [Ti(C₂O₄)(OH)₃(H₂O)]⁻ + H⁺.", "ωB97M-V": -1.1, "PBE0-D3(BJ)": 1.5, "r²SCAN-D4": 0.5, "LC-ωPBE-D3(BJ)": 1.5, "CCSD(T)": 2.2}, {"member": "n = 2", "note": "[Ti(C₂O₄)₂(H₂O)₃] ⇌ [Ti(C₂O₄)₂(OH)(H₂O)]⁻ + H₂O + H⁺.", "ωB97M-V": -11.7, "PBE0-D3(BJ)": -9.7, "r²SCAN-D4": -9.1, "LC-ωPBE-D3(BJ)": -10.3, "CCSD(T)": -8.2}], "agreement": {"margin": 0.5, "all methods": {"on_each_member's_sign": {"agree": 1, "disagree": 1}, "on_each_pair's_order": {"agree": 1, "disagree": 0}}, "PBE0-D3(BJ) against ωB97M-V": {"on_each_member's_sign": {"agree": 1, "disagree": 1}, "on_each_pair's_order": {"agree": 1, "disagree": 0}, "mean_difference": 2.3, "mean_absolute_difference_as_percent_of_the_mean_size": 35.9, "mean_absolute_difference_in_changes_between_members_as_percent_of_their_mean_size": 5.7}, "r²SCAN-D4 against ωB97M-V": {"on_each_member's_sign": {"agree": 1, "disagree": 0, "too_close_to_tell": 1}, "on_each_pair's_order": {"agree": 1, "disagree": 0}, "mean_difference": 2.1, "mean_absolute_difference_as_percent_of_the_mean_size": 32.8, "mean_absolute_difference_in_changes_between_members_as_percent_of_their_mean_size": 9.4}, "LC-ωPBE-D3(BJ) against ωB97M-V": {"on_each_member's_sign": {"agree": 1, "disagree": 1}, "on_each_pair's_order": {"agree": 1, "disagree": 0}, "mean_difference": 2.0, "mean_absolute_difference_as_percent_of_the_mean_size": 31.2, "mean_absolute_difference_in_changes_between_members_as_percent_of_their_mean_size": 11.3}, "CCSD(T) against ωB97M-V": {"on_each_member's_sign": {"agree": 1, "disagree": 1}, "on_each_pair's_order": {"agree": 1, "disagree": 0}, "mean_difference": 3.4, "mean_absolute_difference_as_percent_of_the_mean_size": 53.1, "mean_absolute_difference_in_changes_between_members_as_percent_of_their_mean_size": 1.9}}}]}